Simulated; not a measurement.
{"formula": "YZnAl", "space_group": "P-6m2", "property": "relaxed structure and formation energy", "method": {"name": "r²SCAN", "program": "dft", "known_error": "On alloys and other crystals with few anions or none in our tests, it missed measured formation enthalpies by 0.05 eV per atom and volumes by 1.5% on average. Its competing phases and elements may have used any of our builds. Put on one zero, their energies agreed within 0.13 meV per atom in nine of ten, but about one magnetic run in fifty ended in another state."}, "notes": ["A learned potential took the relaxation's first steps, and DFT finished it. No distortion of lower symmetry was looked for, except any that an order of spins or orbitals brings, so the crystal may be unstable against one.", "The hull is built from a list of measured and predicted phases of these elements, in the same method. Most of those were relaxed by a learned potential and then loosely by DFT, which in a few left the potential's cell as it was.", "In our tests the cohesive energies of 22 transition metals missed by 0.4 eV per atom on average, and a compound carries its elements' errors in proportion.", "The states at the Fermi level are averaged over about 0.1 eV.", "The formation energy is relative to hcp Y (ferromagnetic in r²SCAN, unlike the real metal; the moments lower that metal by about 40 meV per Y atom), hcp Zn and fcc Al."], "values": {"formation_energy_eV_per_atom": -0.519, "energy_above_hull_meV_per_atom": 0, "cohesive_energy_eV_per_atom": 3.58, "band_gap_eV": 0.0, "states_at_fermi_level_per_eV_per_atom": 0.61, "unenhanced_sommerfeld_coefficient_mJ_per_K2_per_mol_of_atoms": 1.45, "density_g_per_cm3": 4.88, "volume_Å3_per_atom": 20.55, "magnetic_order": "none", "dimensions_of_bonding": 3, "is_polar": false, "nearest_neighbours_Å": {"Zn–Al": 2.57, "Y–Zn": 3.14}, "neighbours": {"Y": "6 Zn at 3.14 Å, 6 Al at 3.14 Å and 2 Y at 3.60 Å", "Zn": "3 Al at 2.57 Å and 6 Y at 3.14 Å", "Al": "3 Zn at 2.57 Å and 6 Y at 3.14 Å"}, "shortest_distances_of_other_pairs_Å": {"Zn–Zn": 3.6, "Al–Al": 3.6}, "lowest_mixture_of_other_formulas": [{"formula": "Y2Zn3Al", "space_group": "Cm", "share_of_atoms": 0.667, "formation_energy_eV_per_atom": -0.487, "structure_is_by_analogy": true}, {"formula": "YAl2", "space_group": "Fd-3m", "share_of_atoms": 0.333, "formation_energy_eV_per_atom": -0.581, "structure_is_from": "the Materials Project"}], "energy_above_that_mixture_meV_per_atom": 0}, "structure": {"cell": {"a": 4.448, "c": 3.597}, "sites": [["Y", "1a", 0, 0, 0], ["Zn", "1d", "1/3", "2/3", 0.5], ["Al", "1f", "2/3", "1/3", 0.5]], "relaxed_in": "r²SCAN", "before_relaxation": {"source": "a calculated one from the Alexandria database", "space_group": "P-6m2", "cell": {"a": 4.489, "c": 3.571}, "sites": [["Y", "1a", 0, 0, 0], ["Zn", "1d", "1/3", "2/3", 0.5], ["Al", "1f", "2/3", "1/3", 0.5]]}}, "notes_on_the_results": {"notes": ["Another structure of this formula, one built by analogy with a form of HoRhAl, in space group Pnma, lies 1 meV per atom below the crystal, which counts as a tie, and has nearly the same volume.", "Another structure of this formula, one from the Materials Project in space group P6_3/mmc, lies 8 meV per atom above the crystal.", "No lower state came from starting with parallel or opposed spins."]}, "run_times": {"relaxation_and_ground_state": ["The learned potential PET-MAD, first guess at the structure, which DFT may not use (3 atoms): 13 s on 4 vCPUs (AMD EPYC).", "r²SCAN single point, 9 runs: from 5 s (3 atoms, 768 k-points, light settings) to 14 s (6 atoms, 320 k-points, spin-polarised, light settings) on 4 vCPUs (AMD EPYC), summing to 77 s.", "r²SCAN relaxation (3 atoms, 810 k-points, 4 steps): 11 s on 4 vCPUs (AMD EPYC).", "r²SCAN relaxation (3 atoms, 4,050 k-points, 4 steps): 9 s on 16 vCPUs (AMD EPYC).", "r²SCAN single point with band energies (3 atoms, 891 k-points, bands at 282 k-points): 8 s on 4 vCPUs (AMD EPYC).", "Together these used 9.7 vCPU-minutes."]}}